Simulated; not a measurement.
{"material": "amorphous B₅₁Mg₂₆Si₁₃Ca₁₀ oxide", "nominal_atomic_percent": {"B": 21.38, "Ca": 4.19, "Mg": 10.9, "O": 58.07, "Si": 5.45}, "how_its_cells_were_made": "The learned potential PET-MAD-S 1.6 cooled 6 melts of about 101 atoms (starting temperature 2400 to 3200 K) at 67 to 89 K/ps, with its pressure corrected to DFT's, to 45% of their starting temperature, and then to 300 K in a few ps. VASP, in r²SCAN+rVV10 without spin, then relaxed each glass's atoms and volume at 0 K. Springs kept the hot anions from pairing. So fast a quench leaves more disorder than a real glass has, and the composition may really crystallise or unmix.", "cell": "Number 6 of 6. One cell's values scatter about the glass's.", "atoms_in_the_cell": {"B": 22, "Ca": 4, "Mg": 11, "O": 60, "Si": 6}, "structure": {"method": "A learned potential's quench, last relaxed in r²SCAN+rVV10 by our DFT code.", "cubic_cell_side_angstrom": 10.509, "positions_angstrom": {"B": [[8.02, 0.11, 3.73], [8.79, 6.32, 6.45], [6.01, 8.46, 1.87], [9.92, 9.48, 4.79], [7.81, 8.07, 0.18], [8.35, 6.39, 1.89], [6.8, 5.16, 7.21], [0.63, 5.07, 0.72], [4.35, 3.47, 2.02], [6.08, 2.32, 0.69], [5.56, 4.7, 5.05], [4.14, 7.69, 7.68], [3.23, 6.83, 9.7], [6.5, 7.74, 4.14], [8.97, 7.35, 4.27], [5.12, 1.32, 8.09], [10.39, 4.97, 8.91], [1.96, 8.42, 3.79], [3.57, 1.11, 10.08], [4.66, 1.39, 5.77], [0.11, 0.38, 10.07], [4.05, 5.87, 1.31]], "Ca": [[4.49, 4.3, 8.52], [1.05, 7.26, 6.57], [0.53, 7.89, 0.8], [6.67, 9.49, 6.37]], "Mg": [[0.52, 5.62, 3.78], [8.06, 4.35, 3.24], [3.25, 9.25, 1.44], [5.59, 9.49, 9.59], [3.88, 6.8, 4.02], [10.11, 0.62, 6.88], [5.02, 0.61, 3.2], [7.59, 4.53, 10.02], [1.83, 9.55, 9.04], [3.08, 3.57, 4.61], [1.99, 1.78, 7.91]], "O": [[0.36, 3.72, 0.83], [1.45, 4.52, 5.21], [5.15, 9.42, 2.1], [2.57, 9.44, 4.58], [4.61, 10.48, 5.81], [6.54, 4.27, 4.28], [5.26, 8.29, 8.06], [8.68, 7.46, 1.02], [9.26, 4.37, 9.14], [0.44, 5.1, 7.59], [6.81, 1.13, 0.69], [0.84, 1.78, 2.38], [6.64, 7.62, 2.75], [3.07, 3.16, 2.52], [5.08, 2.04, 6.9], [6.77, 0.29, 4.16], [1.74, 8.65, 2.51], [5.35, 7.88, 4.77], [8.37, 10.41, 2.39], [7.85, 5.25, 1.4], [2.59, 3.57, 7.36], [4.69, 4.71, 1.72], [2.47, 10.47, 7.25], [8.19, 8.59, 9.53], [9.99, 3.93, 3.4], [1.89, 7.15, 4.37], [5.98, 0.38, 8.34], [9.77, 8.44, 3.88], [8.77, 2.43, 1.84], [8.67, 9.92, 7.45], [0.91, 10.07, 0.26], [8.75, 7.25, 7.43], [9.32, 0.68, 10.47], [3.53, 6.6, 8.34], [0.45, 2.42, 6.68], [6.47, 8.31, 0.51], [5.66, 4.87, 6.46], [7.98, 5.25, 6.48], [3.2, 0.5, 2.43], [0.55, 0.79, 8.83], [3.32, 8.15, 6.65], [4.06, 1.78, 8.94], [0.24, 8.41, 8.56], [3.66, 5.77, 10.47], [9.67, 6.52, 5.36], [0.65, 5.61, 9.93], [9.07, 0.08, 4.67], [3.94, 6.96, 2.04], [7.68, 7.75, 4.85], [8.85, 6.35, 3.19], [6.61, 5.29, 8.52], [2.69, 7.98, 10.12], [0.87, 5.85, 1.78], [4.29, 5.02, 4.6], [3.83, 10.32, 10.23], [6.13, 3.23, 10.25], [2.7, 1.9, 0.28], [4.25, 1.99, 4.66], [5.23, 2.4, 1.83], [0.23, 9.44, 5.84]], "Si": [[2.39, 1.72, 1.91], [1.14, 3.89, 6.67], [8.35, 0.98, 1.19], [3.18, 9.68, 6.04], [9.19, 8.62, 8.21], [10.29, 2.99, 2.16]]}}, "density": {"method": "The volume that VASP's r²SCAN+rVV10 gave after the learned potential's quench.", "known_error": "It was 4% from the measured density (root mean square) in 45 oxide glasses and dense films.", "g_per_cm3": 2.57}, "thermal_conductivity": {"method": "Calculated by the harmonic theory of Allen and Feldman, in r²SCAN+rVV10 without spin, by our plane-wave PAW DFT code. That relaxed the cell's atoms again at its volume, to 0.003 eV/Å, and found its force constants by perturbation theory, at 500 eV and Γ. They were interpolated to 4×4×4 wavevectors, with the long-ranged forces of the Born charges. A mode's diffusivity sums its couplings to the others by the heat flux, and we gave that sum's delta function a Gaussian's standard deviation of 1.5 meV, which is four spacings of the lower half of the modes. The modes have Bose–Einstein statistics, and the structure is frozen at every temperature. Anharmonicity, the long free paths of sound waves, any electrons' heat and a film's interfaces are left out.", "known_error": "It usually reads low, and it failed its check on films. For about 55 bulk oxide glasses at room temperature, it gave a median 0.8 of the measured value, and 0.65 to 1.1 for eight in ten. About a quarter of those were measured as diffusivities, which we multiplied by our own heat capacities. For 19 oxide and nitride films the median was 0.8 too, but that range was 0.5 to 1.6, and it predicted the changes between one laboratory's films no better than assuming none. In–Zn and In–Ga–Zn oxides read 0.45 to 0.75, and no oxide of Hf or Zr could be checked. Other temperatures are nearly unchecked, and the cold values can be much lower still, as Si₃N₄'s was at 100 K.", "at_300_k_w_per_m_k": 0.847, "along_x_y_and_z_at_300_k_w_per_m_k": [0.82, 0.763, 0.959], "by_temperature_w_per_m_k": {"100 K": 0.459, "150 K": 0.619, "200 K": 0.723, "250 K": 0.795, "300 K": 0.847, "400 K": 0.92, "500 K": 0.967, "600 K": 1.0}}, "dielectric_response": {"method": "Perturbation theory in r²SCAN+rVV10 by our DFT code, on a shifted 2×2×2 mesh, with the ions' part from the harmonic modes at Γ. One soft mode can dominate that part in a cell.", "known_error": "These weren't themselves checked against measurements. In 356 oxide cells both constants were a median 2% above those of a method in VASP, whose static constant erred by about 25% against measured oxides. That one was 1.6 to 1.8 times too high for five of nine films with much La or Zr, and only 0.4 to 0.6 of the four highest measured constants, those of Nb₂O₅, SrTa₂O₆, LaLuO₃ and a bismuth borate.", "electronic_dielectric_constant": 2.54, "static_dielectric_constant": 8.84, "mean_born_charges_e": {"B": 2.14, "Ca": 2.4, "Mg": 2.07, "O": -1.64, "Si": 3.16}}, "run_times": ["r²SCAN+rVV10 relaxation, perturbation theory with a field and Allen–Feldman sums in our DFT code (103 atoms): 414 s on 16 vCPUs (AMD EPYC)."]}